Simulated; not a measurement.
{"formula": "BiTa7O19", "space_group": "P-6c2", "property": "surface energy and band edges", "of": {"face": "(1 0 -1 3)", "terminations": ["Ta (out of TaO3), with O (out of Ta2O2) at 0.24 Å, half a plane of O at 0.44 Å, O (out of BiTaO) at 0.93 Å, TaO (out of TaO3) at 1.49 Å, TaO (out of TaO3) at 2.12 Å, TaO2 (out of Ta2O2) at 2.34 Å, 2 O at 2.52 Å, O at 2.62 Å, half a plane of O at 2.82 Å, BiTaO at 3.03 Å, TaO2 (out of TaO3) at 3.56 Å and TaO at 3.88 Å beneath it as cut", "O (out of TaO3), with Ta at 0.17 Å, half a plane of O at 0.62 Å, Ta (out of Ta2O2) at 1.11 Å, 2 O (out of TaO3) at 1.33 Å, TaO at 1.67 Å, 2 O (out of TaO3) at 2.07 Å, Ta at 2.27 Å, BiTa (out of BiTaO) at 2.52 Å, 6 O at 2.72 Å, O at 2.92 Å, half a plane of O at 3.04 Å, Ta2O (out of Ta2O2) at 3.20 Å, 3 O (out of TaO3) at 3.42 Å and TaO at 3.76 Å beneath it as cut"]}, "method": {"name": "r²SCAN on a slab", "program": "dft"}, "notes": ["The cut isn't flat, but goes round some atoms.", "The cut breaks 15.6 Ta–O (1.99 to 2.46 Å) and 3.1 Bi–O (2.43 to 2.69 Å) bonds per nm², for the two new faces together.", "The slab's two sides differ, so its energy and stress are their means, and any pair of numbers is in the order of the terminations.", "The slab is bare and stoichiometric. A learned potential (PET-OMat) chose its cut.", "The values leave out spin–orbit coupling.", "The remaining notes are on the crystal's structure and ground state.", "With spin–orbit coupling a gap in r²SCAN is usually too narrow, so it needn't be nearer the real one than the gap without."], "caution": "Some of these results are doubtful; see the notes after them.", "values": {"mean_surface_energy_J_per_m2": null, "ionisation_energy_eV": null, "electron_affinity_eV": null}, "structure": {"cell": {"a": 6.226, "c": 20.055}, "sites": [["Bi", "2a", 0, 0, 0], ["Ta", "2c", "1/3", "2/3", 0], ["Ta", "12l", 0.0266, 0.3341, 0.1564], ["O", "4g", 0, 0, 0.134], ["O", "4h", "1/3", "2/3", 0.1669], ["O", "6k", 0.0437, 0.2922, 0.25], ["O", "12l", 0.0991, 0.3832, 0.0571], ["O", "12l", 0.4209, 0.0875, 0.6537]], "relaxed_in": "r²SCAN", "starting_structure": "a measured one from the Crystallography Open Database", "slab": {"atoms": 270, "thickness_A": 21.0, "surface_cell": {"a": 6.23, "b": 25.95, "gamma": 83.1}}}, "ground_state": {"method": "r²SCAN", "program": "dft", "energy_above_hull_meV_per_atom": 0, "magnetic_order": "none"}, "notes_on_the_results": {"notes": ["As cut, the slab has an electric field inside, from a polar cut or from charge that passes between its sides, and it wasn't relaxed. Another termination of this face needn't have one. Such a field tilts a slab's levels, and makes its energy depend on its thickness. So its figures are unreliable, and none is given as a value.", "The remaining notes are on the crystal's structure and ground state.", "The ground state's band edges weren't searched for again with spin–orbit coupling, so its gap with that may be too wide.", "Without spin–orbit coupling, a wide gap in r²SCAN of an oxide of Bi is typically within about 10% of the measured edge of absorption."], "on_the_method": {"known_error": "None applies, since it gives no value."}}, "run_times": {"this_property": ["The learned potential PET-OMat, first guess at the structure, which DFT may not use (54 atoms): 8 s on 4 vCPUs (Intel Xeon).", "The learned potential PET-OMat, screening and relaxations of candidate slabs, 10 runs: from 13 s (at most 128 atoms) to 7.7 min (at most 200 atoms, 1 face) on 16 vCPUs (AMD EPYC), summing to 48 min.", "r²SCAN single point, 22 runs: from 33 s (108 atoms, 4 k-points, cell with vacuum) to 11 min (162 atoms, 27 k-points, cell with vacuum) on 16 vCPUs (AMD EPYC), summing to 93 min.", "r²SCAN single point, 5 runs (54 atoms): from 64 s (24 k-points) to 1.8 min (28 k-points) on 4 vCPUs (AMD EPYC), summing to 6.7 min.", "r²SCAN single point, 4 runs (270 atoms, cell with vacuum): from 11 min (18 k-points) to 22 min (27 k-points) on 32 vCPUs, summing to 61 min.", "r²SCAN relaxation in a fixed cell, 4 runs (cell with vacuum): from 1.9 min (108 atoms, 6 k-points, 10 steps) to 13 min (270 atoms, 3 k-points, 16 steps) on 16 vCPUs (AMD EPYC), summing to 25 min.", "r²SCAN single point with band energies, 2 runs (cell with vacuum): 8.0 min (216 atoms, 8 k-points, bands at 17 k-points) and 13 min (270 atoms, 4 k-points, bands at 11 k-points) on 16 vCPUs (AMD EPYC).", "r²SCAN single point with band energies, 2 runs (54 atoms, bands at 1 k-point): 27 s (9 k-points) and 30 s (16 k-points) on 4 vCPUs (AMD EPYC).", "HSE06 single point with band energies (54 atoms, 9 k-points, bands at 1 k-point): 61 s on 16 vCPUs (AMD EPYC).", "HSE06 single point, 2 runs (cell with vacuum): 24 min (108 atoms, 4 k-points) and 2.3 h (162 atoms, 2 k-points) on 32 vCPUs.", "Together these used 171 vCPU-hours.", "These runs were for 8 cuts of its faces together."]}}